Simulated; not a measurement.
{"formula": "SrLaPdAu", "space_group": "Amm2", "property": "relaxed structure and formation energy", "method": {"name": "r²SCAN", "program": "dft", "known_error": "On alloys and other crystals with few anions or none in our tests, it missed measured formation enthalpies by 0.05 eV per atom and volumes by 1.5% on average. Its competing phases and elements may have used any of our builds. Put on one zero, their energies agreed within 0.13 meV per atom in nine of ten, but about one magnetic run in fifty ended in another state."}, "notes": ["A learned potential took the relaxation's first steps, and DFT finished it. No distortion of lower symmetry was looked for, except any that an order of spins or orbitals brings, so the crystal may be unstable against one.", "The values with spin–orbit coupling rest on a further run, with no atom moved. All the others leave it out.", "The hull is built from a list of measured and predicted phases of these elements, in the same method. Most of those were relaxed by a learned potential and then loosely by DFT, which in a few left the potential's cell as it was.", "In our tests the cohesive energies of 22 transition metals missed by 0.4 eV per atom on average, and a compound carries its elements' errors in proportion.", "The states at the Fermi level are averaged over about 0.1 eV.", "Our list of phases has no other structure of this formula, so none was compared."], "values": {"formation_energy_eV_per_atom": -0.79, "energy_above_hull_meV_per_atom": 43, "cohesive_energy_eV_per_atom": 4.1, "band_gap_eV": 0.0, "states_at_fermi_level_per_eV_per_atom": 0.71, "unenhanced_sommerfeld_coefficient_mJ_per_K2_per_mol_of_atoms": 1.67, "density_g_per_cm3": 8.05, "volume_Å3_per_atom": 27.33, "magnetic_order": "none", "formation_energy_with_spin_orbit_eV_per_atom": -0.796, "band_gap_with_spin_orbit_eV": 0.0, "states_at_fermi_level_with_spin_orbit_per_eV_per_atom": 0.66, "dimensions_of_bonding": 3, "is_polar": true, "nearest_neighbours_Å": {"Pd–Au": 2.98, "La–Pd": 3.14, "Sr–Pd": 3.15}, "neighbours": {"Sr": "3 Pd (1 at 3.15 and 2 at 3.32 Å), 4 Au at 3.17 Å and 6 La (2 at 3.90 and 4 at 4.04 Å)", "La": "4 Pd at 3.14 Å, 3 Au (2 at 3.19 and 1 at 3.32 Å) and 6 Sr (2 at 3.90 and 4 at 4.04 Å)", "Pd": "2 Au at 2.98 Å, 4 La at 3.14 Å and 3 Sr (1 at 3.15 and 2 at 3.32 Å)", "Au": "2 Pd at 2.98 Å, 4 Sr at 3.17 Å and 3 La (2 at 3.19 and 1 at 3.32 Å)"}, "lowest_mixture_of_other_formulas": [{"formula": "SrAu", "space_group": "P2_1/m", "share_of_atoms": 0.5, "formation_energy_eV_per_atom": -0.822, "structure_is_from": "the Materials Project"}, {"formula": "LaPd", "space_group": "Cmcm", "share_of_atoms": 0.5, "formation_energy_eV_per_atom": -0.844, "structure_is_from": "the Materials Project"}], "energy_above_that_mixture_meV_per_atom": 43}, "structure": {"cell": {"a": 4.611, "b": 4.116, "c": 11.518}, "sites": [["Sr", "2a", 0, 0, 0], ["La", "2b", 0.5, 0, 0.2735], ["Pd", "2a", 0, 0, 0.7262], ["Au", "2b", 0.5, 0, 0.5621]], "relaxed_in": "r²SCAN", "before_relaxation": {"source": "a calculated one from the Alexandria database", "space_group": "Amm2", "cell": {"a": 4.639, "b": 4.121, "c": 11.585}, "sites": [["Sr", "2a", 0, 0, 0], ["La", "2b", 0.5, 0, 0.2735], ["Pd", "2a", 0, 0, 0.728], ["Au", "2b", 0.5, 0, 0.5613]]}}, "notes_on_the_results": {"notes": ["The formation energy is relative to fcc Sr (ferromagnetic in r²SCAN, unlike the real metal; the moments lower that metal by about 8 meV per Sr atom), double hcp La, fcc Pd (ferromagnetic in r²SCAN, unlike the real metal; the moments lower that metal by about 10 meV per Pd atom) and fcc Au.", "No lower state came from starting with parallel or opposed spins."]}, "run_times": {"relaxation_and_ground_state": ["The learned potential PET-MAD, first guess at the structure, which DFT may not use (4 atoms): 9 s on 4 vCPUs (AMD EPYC).", "r²SCAN single point, 9 runs: from 9 s (4 atoms, 270 k-points, light settings) to 39 s (8 atoms, 160 k-points, spin-polarised, light settings) on 4 vCPUs (AMD EPYC), summing to 2.6 min.", "r²SCAN single point, 2 runs (8 atoms, 192 k-points, spin-polarised, light settings): 15 to 16 s each on 16 vCPUs (AMD EPYC).", "r²SCAN relaxation (4 atoms, 420 k-points, 5 steps): 21 s on 4 vCPUs (AMD EPYC).", "r²SCAN relaxation (4 atoms, 1,920 k-points, 5 steps): 23 s on 16 vCPUs (AMD EPYC).", "r²SCAN single point with band energies (4 atoms, 420 k-points, bands at 318 k-points): 25 s on 4 vCPUs (AMD EPYC).", "r²SCAN single point with density of states (4 atoms, 1,500 k-points): 37 s on 4 vCPUs (AMD EPYC).", "r²SCAN+SOC single point with density of states (4 atoms, 1,500 k-points): 38 s on 16 vCPUs (AMD EPYC).", "Together these used 41 vCPU-minutes."]}}